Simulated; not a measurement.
{"series": "The step along [1-10] between (110) terraces, on the (3 3 -1) faces of B2 crystals", "what_changes": "the crystal", "about": "These values are gathered from the members' own records, and the series may have further members that aren't given here. A pair of members is compared in the methods that have both. The methods disagree on it if two put it in opposite orders, each by more than any stated margin, and it's otherwise too close to tell if one is within that margin. Signs are counted likewise. A percentage is null where the mean size is within the margin. Agreement between methods doesn't show that they're right.", "quantities": [{"quantity": "the step's energy, in meV/Å, with its lowest ending and the chemical potentials midway", "methods_and_checks": ["Single points in VASP on PBEsol's structures, each stretched to the method's own bulk lattice, at 0 K and with no reconstruction. The slabs are about 18 Å thick, with 0.3 eV of smearing. The method missed our check against 13 measured step energies: r²SCAN+rVV10 was within 20% on Cu, Ag, Pt and Pb, but far off on TiN(111) and Nb(110). Its dipoles were 28% and 76% under two measured ones."], "members": [{"member": "NiAl", "r²SCAN+rVV10": 124.1, "PBEsol": 119.0, "RPBE": 117.8, "LDA": 113.9}, {"member": "RuAl", "note": "Of the first ending: A numerical check moves PBEsol's 160 meV by 34 meV, so the values may be off by about as much.", "r²SCAN+rVV10": 50.0, "PBEsol": 38.0, "RPBE": 40.4, "LDA": 28.5}], "agreement": {"margin": 3.0, "all methods": {"on_each_member's_sign": {"agree": 2, "disagree": 0}, "on_each_pair's_order": {"agree": 1, "disagree": 0}}, "PBEsol against r²SCAN+rVV10": {"on_each_member's_sign": {"agree": 2, "disagree": 0}, "on_each_pair's_order": {"agree": 1, "disagree": 0}, "mean_difference": -8.55, "mean_absolute_difference_as_percent_of_the_mean_size": 9.8, "mean_absolute_difference_in_changes_between_members_as_percent_of_their_mean_size": 9.3}, "RPBE against r²SCAN+rVV10": {"on_each_member's_sign": {"agree": 2, "disagree": 0}, "on_each_pair's_order": {"agree": 1, "disagree": 0}, "mean_difference": -7.95, "mean_absolute_difference_as_percent_of_the_mean_size": 9.1, "mean_absolute_difference_in_changes_between_members_as_percent_of_their_mean_size": 4.5}, "LDA against r²SCAN+rVV10": {"on_each_member's_sign": {"agree": 2, "disagree": 0}, "on_each_pair's_order": {"agree": 1, "disagree": 0}, "mean_difference": -15.8, "mean_absolute_difference_as_percent_of_the_mean_size": 18.2, "mean_absolute_difference_in_changes_between_members_as_percent_of_their_mean_size": 15.2}}}, {"quantity": "the step's dipole, in debye for each period, with its lowest ending and the chemical potentials midway", "methods_and_checks": ["Single points in VASP on PBEsol's structures, each stretched to the method's own bulk lattice, at 0 K and with no reconstruction. The slabs are about 18 Å thick, with 0.3 eV of smearing. The method missed our check against 13 measured step energies: r²SCAN+rVV10 was within 20% on Cu, Ag, Pt and Pb, but far off on TiN(111) and Nb(110). Its dipoles were 28% and 76% under two measured ones."], "members": [{"member": "NiAl", "PBEsol": 0.212, "RPBE": 0.177, "LDA": 0.223}, {"member": "RuAl", "note": "Of the first ending: A numerical check moves PBEsol's 160 meV by 34 meV, so the values may be off by about as much.", "r²SCAN+rVV10": 0.085, "PBEsol": 0.102, "RPBE": 0.075, "LDA": 0.116}], "agreement": {"margin": 0.02, "all methods": {"on_each_member's_sign": {"agree": 2, "disagree": 0}, "on_each_pair's_order": {"agree": 1, "disagree": 0}}, "RPBE against PBEsol": {"on_each_member's_sign": {"agree": 2, "disagree": 0}, "on_each_pair's_order": {"agree": 1, "disagree": 0}, "mean_difference": -0.031, "mean_absolute_difference_as_percent_of_the_mean_size": 19.7, "mean_absolute_difference_in_changes_between_members_as_percent_of_their_mean_size": 7.3}, "LDA against PBEsol": {"on_each_member's_sign": {"agree": 2, "disagree": 0}, "on_each_pair's_order": {"agree": 1, "disagree": 0}, "mean_difference": 0.0125, "mean_absolute_difference_as_percent_of_the_mean_size": 8.0, "mean_absolute_difference_in_changes_between_members_as_percent_of_their_mean_size": 2.7}}}]}